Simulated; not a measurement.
{"formula": "Y2RuZn", "space_group": "P4/mmm", "property": "orbital make-up of the electronic states", "method": {"name": "r²SCAN, with Löwdin's projections of the states", "program": "our DFT code", "known_error": "In our tests on 61 crystals, our DFT code and VASP agreed within 0.05 eV on a centre and 1 point on a share nine times in ten, but another choice of orbitals often changes a share by 10 to 60% of itself, and typically moves a centre by 0.1 eV, or by 0.3 for an early metal's d and 0.7 for a metal's p."}, "notes": ["Our DFT code projects the states on free atoms' orbitals, made orthogonal by Löwdin's method, and our own script averages over energy, so counts and shares are approximate.", "A shell's centre is the mean energy of the middle 80% of its filled states, over all its element's atoms, and its marks are the means around their 10% and 90% points. Its count includes its share of the bonds, so a formally empty shell has one too.", "In our tests against measurement (in arXiv:1505.05245 and arXiv:2007.11150), r²SCAN put the d states of Zn and Cd 1.6 to 3.2 eV too high.", "Energies are from the Fermi level, and states are counted down to −12 eV, or −17 for Y 4d and Zn 3d. A shell may have gaps between its marks, so its centre is a mean and needn't be a level. Weight in a distant band can pull a mark far out, and the centre too.", "Densities of states are of both spins, and are converged to about 5%, except beside narrow peaks and in dips. Those at the Fermi level are averaged over about 0.1 eV, so beside a steep edge they take in its tail.", "The rest of the states lies in shells that aren't named, such as most elements' outer s, or in no orbital, as between the atoms. Most metals' empty p shells aren't projected on, so their neighbours' counts and shares take in part of that weight.", "The d shell of Y is wide enough to take in part of the neighbours' states, so its weight in the filled states and at the Fermi level can be too high."], "structure": {"cell": {"a": 4.877, "c": 3.505}, "sites": [["Y", "2e", 0, 0.5, 0.5], ["Ru", "1a", 0, 0, 0], ["Zn", "1c", 0.5, 0.5, 0]], "relaxed_in": "r²SCAN", "starting_structure": "a calculated one from the Open Quantum Materials Database"}, "values": {"filled_shells": {"Y 4d": {"electrons_per_atom": 2.3, "centre_eV": -1.83, "lower_mark_eV": -4.1, "upper_mark_eV": -0.4}, "Ru 4d": {"electrons_per_atom": 7.5, "centre_eV": -1.6, "lower_mark_eV": -2.5, "upper_mark_eV": -0.8}, "Zn 3d": {"electrons_per_atom": 9.9, "centre_eV": -7.38, "lower_mark_eV": -7.5, "upper_mark_eV": -7.3}}, "states_at_the_fermi_level_per_eV_per_atom": 0.65, "mean_states_per_eV_per_atom_in_ranges_from_the_fermi_level": {"−1.5 to 0 eV": 1.1, "−0.3 to 0 eV": 0.6, "0 to 0.3 eV": 0.69, "0 to 1.5 eV": 0.55}, "shares_at_the_fermi_level_percent": {"Y 4d": 50, "Ru 4d": 21, "Zn 3d": 1, "the rest": 28}, "states_at_the_fermi_level_per_eV_per_atom_of_its_element": {"Y 4d": 0.65, "Ru 4d": 0.54, "Zn 3d": 0.017}}, "ground_state": {"method": "r²SCAN", "program": "our DFT code", "energy_above_hull_meV_per_atom": 45, "magnetic_order": "none"}, "notes_on_the_results": {"notes": ["Within 1.5 eV of the Fermi level the density of states, per eV and atom and averaged over about 0.1 eV, is highest (2.28) at −1.40 eV. It stays above half of that from −1.78 to −1.02 eV, which reaches beyond those 1.5 eV. Within 1.5 eV of the Fermi level it is lowest (0.44) at +0.55 eV.", "The remaining notes are on the crystal's structure and ground state.", "The crystal lies 45 meV per atom above another structure of this formula, one from OQMD in space group P4/mmm too but with its atoms arranged differently."]}, "run_times": {"this_property": ["Our DFT code, r²SCAN single point with density of states (4 atoms, 490 k-points, 3,724-point k-mesh for the density of states): 13 s on 4 vCPUs (AMD EPYC)."]}}